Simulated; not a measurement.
{"formula": "LiPtAl2", "space_group": "Fm-3m", "property": "plasma frequency and Fermi velocity", "method": {"name": "r²SCAN", "program": "The DFT code and BoltzTraP2 26.3.1", "known_error": "In our tests on 28 metals, its plasma frequencies missed the measured ones by 13% in the median and were mostly too high, most of all in the magnets Fe and FeSn, at 1.7 and 2.6 times the measured."}, "notes": ["BoltzTraP2 interpolated the bands from 120 irreducible k-points. The sums over the Fermi surface are at 300 K, without spin–orbit coupling. The plasma frequency is Drude's, unscreened. All electrons are taken to have one mean free path λ, which isn't calculated. Correlations that make electrons heavier are left out."], "structure": {"cell": {"a": 6.047}, "sites": [["Li", "4a", 0, 0, 0], ["Pt", "4b", 0.5, 0.5, 0.5], ["Al", "8c", 0.25, 0.25, 0.25]], "relaxed_in": "r²SCAN", "starting_structure": "a measured one from the Crystallography Open Database"}, "values": {"plasma_frequency_eV": 7.19, "rms_fermi_velocity_1e5_m_per_s": 10.9, "resistivity_times_mean_free_path_1e-16_ohm_m2": 10.7}, "ground_state": {"method": "r²SCAN", "program": "dft", "energy_above_hull_meV_per_atom": 0, "magnetic_order": "none"}, "run_times": {"this_property": ["r²SCAN single point with band energies, 3 runs (4 atoms, 9×9×9 k-mesh): from 4 s (bands at 320 k-points) to 5 s (bands at 120 k-points) on 4 vCPUs (AMD EPYC), summing to 14 s.", "BoltzTraP2, band interpolation and Boltzmann transport, 2 runs (4 atoms, 3 bands): 6 s (120 irreducible k-points) and 8 s (56 irreducible k-points) on 4 vCPUs (AMD EPYC).", "Together these used 1.9 vCPU-minutes."]}}